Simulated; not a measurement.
{"formula": "TiVO4", "space_group": "C2/m", "property": "magnetic ordering temperature, exchange couplings and magnons", "method": {"name": "r²SCAN+U (U = 1.4 eV on Ti and 1 eV on V) fit to collinear orders' energies, with a classical Monte Carlo", "program": "The DFT code and UppASD 6.0.2", "known_error": "On oxides and fluorides with a U it was mostly too low, and came within a quarter of the measured ordering temperature for 7 of 9 in our first test but only 1 of 11 in a second, where it gave 0.1 to 2 times the measured one, and it was far too high for a ferromagnetic iodide."}, "notes": ["These values belong to the calculated collinear order, which may well not be the real one, and another order would have others.", "The couplings are from the energies of collinear orders, with the relaxed crystal held. 20 runs were made, in cells of up to 24 atoms. The k-meshes have 36 to 72 points.", "The model leaves out anisotropy, which can hold a collinear order against a small gain.", "The Curie–Weiss temperature is much rougher than an ordering temperature, and can have the wrong sign where couplings compete.", "A coupling's neighbours are the number of such pairs that an atom of its first site has, on average.", "With the same couplings, quantum spins S would have mean-field and Curie–Weiss temperatures (S + 1)/S times as large as these classical ones.", "With a U the couplings and magnons may still be too strong. Classical spins order too low, which can hide that in the temperature.", "The remaining notes are on the crystal's structure and ground state.", "r²SCAN+U can choose the wrong magnetic order, or give one to a crystal that really has none.", "A U can give moments to a compound with one d electron that really has none, as it does the metal SrVO₃, and VO₂, whose ions really pair."], "caution": "The crystal's structure or ground state is in some doubt; see the notes after the results.", "structure": {"cell": {"a": 12.203, "b": 3.741, "c": 6.449, "beta": 106.91}, "sites": [["Ti", "4i", 0.1006, 0, 0.197], ["V", "4i", 0.1982, 0, 0.7809], ["O", "4i", 0.0576, 0, 0.8724], ["O", "4i", 0.1338, 0, 0.5147], ["O", "4i", 0.2614, 0, 0.1455], ["O", "4i", 0.3594, 0, 0.7855]], "relaxed_in": "r²SCAN+U (U = 1.4 eV on Ti and 1 eV on V)", "starting_structure": "a calculated one from the Alexandria database"}, "values": {"curie_temperature_K": null, "mean_field_temperature_K": null, "curie_weiss_temperature_K": 9.1, "model_keeps_the_order": false, "magnon_bandwidth_meV": null, "mean_spins_with_what_they_induce_μB": {"V": 1.0}, "chief_couplings": [{"pair": "V–V", "distance_Å": 3.32, "neighbours": 2, "J_meV": 0.18}, {"pair": "V–V", "distance_Å": 3.74, "neighbours": 2, "J_meV": 0.48}, {"pair": "V–V", "distance_Å": 4.57, "neighbours": 2, "J_meV": 0.25}, {"pair": "V–V", "distance_Å": 5.13, "neighbours": 1, "J_meV": -0.02}, {"pair": "V–V", "distance_Å": 6.27, "neighbours": 1, "J_meV": -0.62}, {"pair": "V–V", "distance_Å": 6.38, "neighbours": 4, "J_meV": 0.25}, {"pair": "V–V", "distance_Å": 6.45, "neighbours": 2, "J_meV": -0.03}, {"pair": "V–V", "distance_Å": 7.08, "neighbours": 1, "J_meV": 0.01}, {"pair": "V–V", "distance_Å": 7.46, "neighbours": 4, "J_meV": 0.05}]}, "ground_state": {"method": "r²SCAN+U", "program": "dft", "energy_above_hull_meV_per_atom": 2, "magnetic_order": "ferromagnetic", "kind_of_order_is_decided_in_this_method": false}, "notes_on_the_results": {"notes": ["They are fitted to E = −Σ J e·e over pairs of unit vectors, so a positive J favours parallel spins. There are 10 couplings, out to 7.5 Å, which take in those of longer bonds. Of the couplings, 1 is too small to tell from none, and taken as none. The fit has no separate term for 3 bonds within that reach. The fit misses the energies by 0.01 meV per spin, where those energies span 2.2 meV per spin. One of the orders lies 0.09 meV per spin below the calculated order.", "All of one atom's couplings add up to: V +2.35 meV.", "Cooled in UppASD, the model ends in a spiral with a period of about 32 Å, 0.15 meV per spin below this order. That gain is 11.5% of the cooled state's energy. In that state the V–V pairs at 3.32 Å that are parallel in this order have a mean cosine of −0.02, and the V–V pairs at 6.27 Å that are parallel in this order have a mean cosine of −0.56.", "In a classical Monte Carlo (UppASD) the cooled state orders at 6.7 K, against 10 K in mean field. Since that state isn't the collinear order that was calculated, neither of its temperatures is given as a value.", "The remaining notes are on the crystal's structure and ground state.", "The magnetic order is undecided, since the lowest states are too close to rank with confidence."]}, "run_times": {"this_property": ["r²SCAN+U single point, 13 runs (spin-polarised): from 24 s (12 atoms, 72 k-points) to 95 s (24 atoms, 36 k-points) on 4 vCPUs, summing to 12 min.", "r²SCAN+U single point, 7 runs (24 atoms, 36 k-points, spin-polarised): 10 to 31 s each on 16 vCPUs, summing to 2.4 min.", "UppASD, classical Heisenberg Monte Carlo temperature scan with the model's ground state (2 spins and 19 couplings per cell, supercells of some thousands of spins): 25 s on 16 vCPUs (AMD EPYC).", "Together these used 93 vCPU-minutes."]}}